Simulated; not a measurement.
{"formula": "La6MnSn2S14", "space_group": "P3", "property": "lattice thermal conductivity", "of": {"temperature_K": 600}, "method": {"name": "the phonons' Boltzmann equation with three-phonon, four-phonon and isotope scattering but none by spins, and wave-like tunnelling between branches, on forces from r²SCAN", "program": "The DFT code, phono3py 4.13 and FourPhonon 1.3, with our own scripts for the force constants", "known_error": "In our test of r²SCAN near 300 K on 7 crystals with such strongly damped phonons, it was typically a factor of 1.4 from the measured value, and mostly too low. None of those was a metal or a magnet, or held hydrogen."}, "notes": ["The crystal is taken as perfectly ordered, and any mixing of its elements on one kind of site, as in a solid solution, would usually lower the conductivity, and greatly if their masses differ widely.", "The conductivity is a mean over directions, for the perfect lattice as it is at 0 K, whether or not that survives to this temperature.", "The force constants were fitted to the forces in 92 randomly displaced supercells, with Born charges found by perturbation theory with PBEsol+U, on the crystal as relaxed in that, with a U of 3.9 eV on Mn.", "The forces are those of the ferromagnetic state that was calculated, at 0 K. Heat that the spins carry is left out, and so is their scattering of phonons. That scattering would lower the lattice's part, above all where the spins are disordered. In our test at 300 K, MnF₂, MnO and MnTe, and NiO and Fe₂O₃ with a U, came out at 0.7 to 1.4 times their measured conductivities, but Cr₂O₃ at 3.4 times.", "The strongest bonds set the cubic forces' share, which says little of a loosely held atom.", "The carriers' medians are weighted by the heat that each mode carries, and that of the free path needn't be the product of the other two. These medians follow whichever modes still carry the heat, so more scattering can raise them.", "Branches are counted from the lowest at each wavevector.", "The phonons' mesh has 275 wavevectors, and a listed mode's share of the heat is that of all its equivalent wavevectors together. The modes nearest Γ also stand for the longer waves that the mesh misses, so their shares, and those of the lowest frequencies, depend on the mesh.", "Tunnelling between branches is in the conductivity, and is left out of the shares of the heat and of the medians.", "An element's sites are numbered in the order in which the structure lists them.", "The heat capacity and the diffusivity too are the vibrations' alone.", "Wavevectors q are in the reciprocal axes of the conventional cell.", "The values leave out spin–orbit coupling.", "The remaining notes are on the crystal's structure and ground state.", "r²SCAN can choose the wrong magnetic order, or give one to a crystal that really has none."], "caution": "Some of these results are doubtful; see the notes after them.", "structure": {"cell": {"a": 10.364, "c": 6.05}, "sites": [["La", "3d", 0.1338, 0.3559, 0], ["La", "3d", 0.3573, 0.2248, 0.4958], ["Mn", "1a", 0, 0, 0.7218], ["Sn", "1b", "1/3", "2/3", 0.578], ["Sn", "1c", "2/3", "1/3", 0.0703], ["S", "1b", "1/3", "2/3", 0.189], ["S", "1c", "2/3", "1/3", 0.6821], ["S", "3d", 0.0921, 0.2451, 0.4837], ["S", "3d", 0.092, 0.5755, 0.7423], ["S", "3d", 0.2443, 0.15, 0.9537], ["S", "3d", 0.5145, 0.0924, 0.236]], "relaxed_in": "r²SCAN", "starting_structure": "a guess, made by putting other elements into another crystal's structure, and relaxing or resizing it with learned potentials"}, "values": {"conductivity_W_per_m_K": 0.79, "conductivity_by_axis_W_per_m_K": {"a": 0.77, "b": 0.77, "c": 0.83}, "isotopically_pure_conductivity_W_per_m_K": 0.79, "conductivity_in_100_nm_grains_W_per_m_K": 0.68, "conductivity_by_axis_within_one_100_nm_grain_W_per_m_K": {"a": 0.66, "b": 0.66, "c": 0.71}, "frequency_below_which_heat_is_carried_in_100_nm_grains_cm-1": {"50%": 35, "90%": 70}, "percent_of_heat_by_the_lowest_three_branches_in_100_nm_grains": 82, "lattice_thermal_diffusivity_mm2_per_s": 0.47, "isochoric_heat_capacity_MJ_per_m3_K": 1.66, "heat_carriers": {"median_free_path_nm": 22, "median_speed_km_per_s": 2.5, "median_lifetime_ps": 6.7, "percent_of_heat_capacity_that_carries_half_the_heat": 0.29}, "frequency_below_which_heat_is_carried_cm-1": {"50%": 33, "90%": 63}, "percent_of_heat_by_frequency_cm-1": {"0 to 20": 18, "20 to 40": 48, "40 to 60": 23, "60 to 80": 4, "80 to 100": 2, "100 to 120": 1, "over 120": 4}, "percent_of_heat_by_branch": {"1": 27, "2": 33, "3": 25, "4": 3, "5": 1, "6": 1, "7 to 69": 9}, "modes_that_carry_the_most_heat": [{"branch": 3, "at": "q = (1/5, 0, 0)", "equivalent_wavevectors": 6, "frequency_cm-1": 33, "speed_km_per_s": 3.9, "lifetime_ps": 8.7, "percent_of_heat": 8.2}, {"branch": 1, "at": "q = (1/5, 0, 0)", "equivalent_wavevectors": 6, "frequency_cm-1": 19, "speed_km_per_s": 2.5, "lifetime_ps": 18, "percent_of_heat": 7.0}, {"branch": 2, "at": "q = (1/5, 0, 0)", "equivalent_wavevectors": 6, "frequency_cm-1": 20, "speed_km_per_s": 2.7, "lifetime_ps": 15, "percent_of_heat": 6.6}, {"branch": 2, "at": "q = (1/5, 0, 1/11)", "equivalent_wavevectors": 6, "frequency_cm-1": 24, "speed_km_per_s": 2.6, "lifetime_ps": 15, "percent_of_heat": 4.9}, {"branch": 3, "at": "q = (0, 1/5, 1/11)", "equivalent_wavevectors": 6, "frequency_cm-1": 42, "speed_km_per_s": 4.0, "lifetime_ps": 5.7, "percent_of_heat": 4.6}, {"branch": 3, "at": "q = (1/5, 0, 1/11)", "equivalent_wavevectors": 6, "frequency_cm-1": 41, "speed_km_per_s": 4.0, "lifetime_ps": 5.7, "percent_of_heat": 4.6}, {"branch": 3, "at": "q = (0, 0, 1/11)", "equivalent_wavevectors": 2, "frequency_cm-1": 21, "speed_km_per_s": 4.1, "lifetime_ps": 15, "percent_of_heat": 3.5}, {"branch": 2, "at": "q = (0, 1/5, 1/11)", "equivalent_wavevectors": 6, "frequency_cm-1": 23, "speed_km_per_s": 2.4, "lifetime_ps": 11, "percent_of_heat": 3.1}], "heat_capacity_weighted_anharmonic_linewidth_percent_of_frequency": 6.8, "cubic_forces_at_classical_thermal_displacements_percent_of_harmonic": 25, "four_phonon_percent_of_heat_carrying_phonons_scattering": 11, "tunnelling_percent_of_conductivity": 34}, "ground_state": {"method": "r²SCAN", "program": "dft", "energy_above_hull_meV_per_atom": 0, "magnetic_order": "ferromagnetic", "kind_of_order_is_decided_in_this_method": false}, "notes_on_the_results": {"notes": ["The conductivity would be 9% higher without four-phonon scattering, and unchanged in the relaxation-time approximation.", "Our own correction for the longest sound waves, which phono3py's mesh samples poorly, gives 14% of the conductivity.", "The grains' walls are taken to scatter every phonon. The conductivity in grains includes 0.27 W/(m K) of tunnelling, which was calculated again with the walls' scattering added to the modes' widths. The values by axis within one grain include tunnelling.", "Tunnelling isn't calculated again for the mean values without four-phonon scattering and with one isotope of each element, but is held at 0.27 W/(m K).", "By the fitted force constants, the lowest optical mode at Γ is 48 cm⁻¹, moving the atoms mostly perpendicular to c, with 81% of its kinetic energy on La (41% on La1 and 41% on La2) and 17% on S; and the lowest mode of the waves that double the cell, at M, is 38 cm⁻¹, moving the atoms mostly perpendicular to c, with 63% of its kinetic energy on La (33% on La2 and 30% on La1), 20% on S and 17% on Sn. Under 40 cm⁻¹ the fit can be off by tens of cm⁻¹, and can hide a weak instability. A mode can be low because its atoms are heavy, so these shares needn't show which atom is held most loosely.", "At 600 K its phonons are strongly damped. Heat then also shifts their frequencies, which is left out, and can change the value by a third or more.", "A separate calculation of its harmonic spectrum, by frozen waves, found no imaginary mode at its own wavevectors.", "The remaining notes are on the crystal's structure and ground state.", "The magnetic order is undecided, since the lowest states are too close to rank with confidence.", "The gap depends on the order: in r²SCAN and on the same k-points, another state, with opposed spins and no net moment, has a gap that is 0.14 eV wider.", "Without a U, the gap in r²SCAN of a compound with moments on an open d shell can be several times too narrow."]}, "run_times": {"this_property": ["Drawing of randomly displaced supercells: 3 s on 4 vCPUs (AMD EPYC).", "r²SCAN single point, 96 runs (spin-polarised): from 18 s (69 atoms, 3 k-points) to 3.1 min (115 atoms, 12 k-points) on 16 vCPUs, summing to 81 min.", "PBEsol+U single point (23 atoms, 24 k-points, spin-polarised): 19 s on 4 vCPUs (AMD EPYC).", "PBEsol+U single point (23 atoms, 112 k-points, spin-polarised): 27 s on 16 vCPUs (AMD EPYC).", "PBEsol+U relaxation (23 atoms, 24 k-points, spin-polarised, 6 steps): 19 s on 16 vCPUs (AMD EPYC).", "PBEsol+U single point with band energies, 5 runs (23 atoms, 112 k-points, spin-polarised): from 28 s (bands at 10 k-points) to 47 s (bands at 33 k-points) on 16 vCPUs (AMD EPYC), summing to 3.4 min.", "PBEsol+U DFPT permittivity and Born charges with their ground state (23 atoms, 36 k-points, further k-points of its own for the field's response, spin-polarised): 2.3 min on 16 vCPUs (AMD EPYC).", "phono3py and FourPhonon, phonon Boltzmann transport with three-phonon scattering and randomly sampled four-phonon processes, after a fit of force constants to given forces (23 atoms, 275 three-phonon q-points): 12 min on 16 vCPUs (AMD EPYC).", "Together these used 27 vCPU-hours."]}}